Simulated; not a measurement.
{"formula": "MnIn4SnS8", "space_group": "R3m", "property": "electric field gradients and quadrupole couplings", "method": {"name": "r²SCAN", "program": "dft", "known_error": "In our tests on 74 crystals, none a known magnet or with a U, 83 quadrupole couplings lay typically 10% from the measured ones, but small ones can be far off, and in four salts with nearly degenerate d orbitals Fe's Mössbauer splittings were mostly 1.6 to 3 times too large."}, "notes": ["The gradients are for atoms at rest. Vzz is the tensor's principal value of largest size. A coupling is the size of eQVzz/h, for the isotope's tabulated quadrupole moment Q (Stone, IAEA, INDC(NDS)-0833, 2021). A site's number counts its element's sites in the structure's order.", "Spin–orbit coupling is left out, which can move the gradients at and beside In and Sn. In our tests it moved some heavy elements' by next to nothing, and Bi's in Bi₂Se₃ by over half.", "The gradients are those of the magnetic state, whose order, uneven filling of the orbitals or slight distortion can give a site a gradient or an asymmetry that the structure's symmetry forbids. Where it makes a site's atoms differ, the largest is given. An NQR line leaves out the hyperfine field of that order, which would split it.", "The remaining notes are on the crystal's structure and ground state.", "Without a U, r²SCAN can turn an insulating sulfide or selenide with moments into a metal, as r²SCAN did GaV₄S₈ in our tests, though most such metals had no gap in HSE06 either.", "r²SCAN can give a metal moments that are too large, or that the real one lacks, and can choose the wrong order."], "caution": "Some of these results are doubtful; see the notes after them.", "values": {"sites": {"Mn": {"Vzz_1e21_V_per_m2": 0.16, "asymmetry": 0.0, "isotope": "55Mn", "quadrupole_coupling_size_MHz": 1.25, "highest_NQR_line_MHz": 0.374}, "In1": {"Vzz_1e21_V_per_m2": -3.26, "asymmetry": 0.0, "Vzz_axis": "along c (towards a neighbouring S)", "isotope": "115In", "quadrupole_coupling_size_MHz": 60.8, "highest_NQR_line_MHz": 10.1}, "In2": {"Vzz_1e21_V_per_m2": -3.73, "asymmetry": 0.62, "Vzz_axis": "towards a neighbouring S", "isotope": "115In", "quadrupole_coupling_size_MHz": 69.6, "highest_NQR_line_MHz": 11.2}, "Sn": {"Vzz_1e21_V_per_m2": -1.31, "asymmetry": 0.0}, "S1": {"Vzz_1e21_V_per_m2": 7.06, "asymmetry": 0.0, "isotope": "33S", "quadrupole_coupling_size_MHz": 11.8, "highest_NQR_line_MHz": 5.92}, "S2": {"Vzz_1e21_V_per_m2": -4.0, "asymmetry": 0.0, "isotope": "33S", "quadrupole_coupling_size_MHz": 6.71, "highest_NQR_line_MHz": 3.36}, "S3": {"Vzz_1e21_V_per_m2": 7.54, "asymmetry": 0.39, "isotope": "33S", "quadrupole_coupling_size_MHz": 12.7, "highest_NQR_line_MHz": 6.49}, "S4": {"Vzz_1e21_V_per_m2": 3.33, "asymmetry": 0.53, "isotope": "33S", "quadrupole_coupling_size_MHz": 5.58, "highest_NQR_line_MHz": 2.92}}}, "structure": {"cell": {"a": 7.693, "c": 18.889}, "sites": [["Mn", "3a", 0, 0, 0], ["In", "3a", 0, 0, 0.3669], ["In", "9b", 0.1572, 0.8428, 0.8292], ["Sn", "3a", 0, 0, 0.5362], ["S", "3a", 0, 0, 0.2329], ["S", "3a", 0, 0, 0.7519], ["S", "9b", 0.1537, 0.8463, 0.0807], ["S", "9b", 0.1816, 0.8184, 0.5836]], "relaxed_in": "r²SCAN", "starting_structure": "a calculated one from the Alexandria database"}, "ground_state": {"method": "r²SCAN", "program": "dft", "energy_above_hull_meV_per_atom": 64, "magnetic_order": "ferromagnetic"}, "notes_on_the_results": {"notes": ["By Löwdin's projections, In1's p orbital along the axis of Vzz holds 0.54 electrons, and the two across it 0.46 each on average; In2's p orbital along the axis of Vzz holds 0.52 electrons, and the two across it 0.51 each on average. These counts move charge from anions to cations, so they compare only between sites with like neighbours, and to about 0.03 electron. In our tests an imbalance of under 0.2 electron followed the gradient poorly.", "At Mn, Sn, S1, S2, S3 and S4, a coarser mesh of k-points may change the gradient by up to a quarter, or by 0.04 × 10²¹ V/m² where it is small.", "The remaining notes are on the crystal's structure and ground state.", "The crystal's relaxation moved far from the starting structure."]}, "run_times": {"this_property": ["r²SCAN single point with electric field gradients, 2 runs (14 atoms, spin-polarised): 37 s (7×7×7 k-mesh) and 69 s (9×9×9 k-mesh) on 16 vCPUs (AMD EPYC).", "r²SCAN single point (14 atoms, 7×7×7 k-mesh, spin-polarised): 67 s on 16 vCPUs (AMD EPYC).", "Together these used 46 vCPU-minutes."]}}